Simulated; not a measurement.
{"formula": "SrMoO4", "space_group": "I4_1/a", "property": "sound speeds, the Debye temperature, and rough estimates of the thermal conductivity", "method": {"name": "Christoffel's equation for sound, starting from the crystal as relaxed in rVV10", "program": "VASP 6.6.1", "run_in": "rVV10", "by_quantity": ["Debye temperature, longitudinal speed of sound, transverse speed of sound: rVV10, from the elastic constants"], "in_general": "The elastic constants, from strained cells in the ground state's own method, give the speeds and the Debye temperature. Cahill's model gives the conductivity of a glass, and Slack's formula a rough one for the crystal, with no scattering calculated and the anharmonicity guessed from Poisson's ratio. In our test on 51 measured crystals, with r²SCAN's elastic constants, Slack's was typically off by a factor of 2.6, either way. The ground state's own program gives the stresses. Our own scripts fit the elastic constants to them, and apply the published formulas."}, "structure": {"origin_choice": 2, "cell": {"a": 5.443, "c": 12.076}, "sites": [["Sr", "4a", 0, 0.25, 0.125], ["Mo", "4b", 0, 0.25, 0.625], ["O", "16f", 0.1389, 0.0119, 0.7069]], "relaxed_in": "rVV10", "starting_structure": "a measured one from the Crystallography Open Database"}, "values": {"longitudinal_sound_speed_of_a_polycrystal_in_km/s": 5.12, "shear_sound_speed_of_a_polycrystal_in_km/s": 2.76, "Debye_mean_of_the_sound_speeds_in_km/s": 3.06, "highest_sound_speed_in_any_direction_in_km/s": 5.61, "lowest_sound_speed_in_any_direction_in_km/s": 2.24, "acoustic_impedance_of_a_polycrystal_in_MRayl": 23.5, "Debye_temperature_from_the_elastic_constants_in_K": 370, "least_lattice_thermal_conductivity_at_300_K_by_Cahill's_model_in_W/(m_K)": 0.88, "lattice_thermal_conductivity_at_300_K_by_Slack's_formula_in_W/(m_K)": 3.3}, "notes_on_the_results": {"notes": ["Sound, from the elastic constants by VASP's rVV10: in a polycrystal 5.12 km/s lengthwise and 2.76 in shear, from a bulk modulus of 73.9 GPa, a shear modulus of 34.9 GPa and a density of 4.60 g/cm³. Its acoustic impedance is 23.5 MRayl.", "The three waves' speeds in km/s are 5.20, 3.07 and 2.78 along a; 4.83, 2.78 and 2.78 along c. Over all directions they range from 2.24 to 5.61.", "Debye temperature: 370 K, from a mean speed of 3.06 km/s, which is over the single crystal's directions and weights the slowest waves most.", "Cahill's model gives 0.88 W/(m K) at 300 K for the conductivity that its lattice would have as a glass, which is roughly the least that it could have.", "Slack's formula gives 3.3 W/(m K) at 300 K, for 12 atoms in the primitive cell and a Grüneisen parameter of 1.75, which is only guessed from Poisson's ratio, 0.30. No scattering of phonons was calculated."]}, "run_times": {"this_calculation": ["The learned potential PET-OMat, finite-difference Hessian to precondition DFT's relaxation, 5 runs (12 atoms): 7 to 12 s each on 4 vCPUs (AMD EPYC), summing to 49 s.", "VASP, rVV10 relaxation in a fixed cell for the elastic constants, 5 runs (12 atoms, 128 k-points): from 1.9 min (2 steps) to 10 min (4 steps) on 16 vCPUs, summing to 28 min.", "Together these used 7.4 vCPU-hours."]}}